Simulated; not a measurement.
{"formula": "Ba3SeS2", "space_group": "Immm", "property": "relaxed structure and formation energy", "method": {"name": "r²SCAN+rVV10", "program": "dft", "known_error": "On compounds with a large volume per atom in our tests, it missed measured formation enthalpies by 0.06 eV per atom and volumes by 1.7% on average. Its competing phases and elements may have used one too. Put on one zero, their energies agreed within 0.13 meV per atom in nine of ten, but about one magnetic run in fifty ended in another state."}, "notes": ["A learned potential took the relaxation's first steps, and DFT finished it. No distortion of lower symmetry was looked for, except any that an order of spins or orbitals brings, so the crystal may be unstable against one.", "The hull is built from a list of measured and predicted phases of these elements, in the same method. Most of those were relaxed by a learned potential and then loosely by DFT, which in a few left the potential's cell as it was.", "A label such as Ba1 counts that element's sites, in the structure's order.", "The formation energy is relative to bcc Ba, trigonal Se and orthorhombic S₈.", "The gap in r²SCAN+rVV10 is typically 20 to 30% too narrow, by our tests."], "caution": "Some of these results are doubtful; see the notes after them.", "structure": {"cell": {"a": 4.568, "b": 6.471, "c": 13.714}, "sites": [["Ba", "2a", 0, 0, 0], ["Ba", "4i", 0, 0, 0.328], ["Se", "2d", 0.5, 0, 0.5], ["S", "4j", 0.5, 0, 0.166]], "relaxed_in": "r²SCAN+rVV10", "before_relaxation": {"source": "a calculated one from the Alexandria database", "space_group": "Immm", "cell": {"a": 4.617, "b": 6.538, "c": 13.869}, "sites": [["Ba", "2a", 0, 0, 0], ["Ba", "4i", 0, 0, 0.3278], ["Se", "2d", 0.5, 0, 0.5], ["S", "4j", 0.5, 0, 0.166]]}}, "values": {"formation_energy_eV_per_atom": -2.425, "energy_above_hull_meV_per_atom": 6, "cohesive_energy_eV_per_atom": 5.01, "band_gap_eV": 2.39, "gap_is_direct": false, "least_direct_gap_eV": 2.52, "density_g_per_cm3": 4.55, "volume_Å3_per_atom": 33.78, "magnetic_order": "none", "dimensions_of_bonding": 3, "is_polar": false, "nearest_neighbours_Å": {"Ba–S": 3.19, "Ba–Se": 3.24}, "neighbours": {"Ba1": "4 S at 3.22 Å and 2 Se at 3.24 Å [BaS₄Se₂ octahedron]", "Ba2": "4 S (2 at 3.19 and 2 at 3.24 Å) and 2 Se at 3.28 Å [BaS₄Se₂ octahedron]", "Se": "6 Ba (2 at 3.24 and 4 at 3.28 Å)", "S": "6 Ba (2 at 3.19, 2 at 3.22 and 2 at 3.24 Å)"}, "lowest_mixture_of_other_formulas": [{"formula": "BaS", "space_group": "Fm-3m", "share_of_atoms": 0.667, "formation_energy_eV_per_atom": -2.448, "structure_is_from": "the Materials Project"}, {"formula": "BaSe", "space_group": "Fm-3m", "share_of_atoms": 0.333, "formation_energy_eV_per_atom": -2.395, "structure_is_from": "the Materials Project"}], "energy_above_that_mixture_meV_per_atom": 6}, "notes_on_the_results": {"notes": ["Through its 2 Se and 4 S, each Ba shares edges with 12 Ba, and corners with 6 Ba (Ba–S/Se–Ba 177 to 180°).", "Another structure of this formula, one from OQMD in space group P-3m1, lies 2 meV per atom below the crystal, which counts as a tie, and has nearly the same volume.", "No moments survive from a start with parallel spins.", "The band gap is indirect, from Γ to the zone-boundary point k = (0.5, 0, 0.5). The least direct gap lies at the zone-boundary point k = (0.5, 0, 0.5). Here k is in the reciprocal axes of the conventional cell."]}, "run_times": {"relaxation_and_ground_state": ["The learned potential PET-MAD, first guess at the structure, which DFT may not use (6 atoms): 19 s on 4 vCPUs (Intel Xeon).", "r²SCAN+rVV10 single point, 2 runs (6 atoms): 9 s (48 k-points, spin-polarised) and 10 s (192 k-points) on 4 vCPUs (AMD EPYC).", "r²SCAN+rVV10 relaxation (6 atoms, 48 k-points, 5 steps): 13 s on 4 vCPUs (AMD EPYC).", "r²SCAN+rVV10 single point with band energies, 3 runs (6 atoms, 48 k-points): from 9 s (bands at 40 k-points) to 15 s (bands at 78 k-points) on 4 vCPUs (AMD EPYC), summing to 33 s.", "Together these used 5.6 vCPU-minutes."]}}